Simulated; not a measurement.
{"formula": "Mg14ZrBi", "space_group": "Amm2", "property": "relaxed structure and formation energy", "method": {"name": "r²SCAN", "program": "dft", "known_error": "On alloys and other crystals with few anions or none in our tests, it missed measured formation enthalpies by 0.05 eV per atom and volumes by 1.5% on average. Its competing phases and elements may have used any of our builds. Put on one zero, their energies agreed within 0.13 meV per atom in nine of ten, but about one magnetic run in fifty ended in another state."}, "notes": ["A learned potential took the relaxation's first steps, and DFT finished it. No distortion of lower symmetry was looked for, except any that an order of spins or orbitals brings, so the crystal may be unstable against one.", "The values with spin–orbit coupling rest on a further run, with no atom moved and the spins started along c. All the others leave it out.", "The hull is built from a list of measured and predicted phases of these elements, in the same method. Most of those were relaxed by a learned potential and then loosely by DFT, which in a few left the potential's cell as it was.", "In our tests the cohesive energies of 22 transition metals missed by 0.4 eV per atom on average, and a compound carries its elements' errors in proportion.", "Without spin–orbit coupling, which lowers free atoms of Tl, Pb, Bi and Po, the cohesive energy is too high.", "The states at the Fermi level are averaged over about 0.1 eV.", "A label such as Mg1 counts that element's sites, in the structure's order.", "The formation energy is relative to hcp Mg, ω-Zr (lower in r²SCAN than its usual form) and rhombohedral Bi.", "The relaxed crystal is itself among the listed phases, one from the Materials Project."], "caution": "Some of these results are doubtful; see the notes after them.", "values": {"formation_energy_eV_per_atom": -0.01, "energy_above_hull_meV_per_atom": 73, "cohesive_energy_eV_per_atom": 2.01, "band_gap_eV": 0.0, "states_at_fermi_level_per_eV_per_atom": 0.43, "unenhanced_sommerfeld_coefficient_mJ_per_K2_per_mol_of_atoms": 1.01, "density_g_per_cm3": 2.92, "volume_Å3_per_atom": 22.79, "magnetic_order": "antiferromagnetic", "kind_of_order_is_decided_in_this_method": true, "net_moment_μB_per_formula_unit": 0.0, "formation_energy_with_spin_orbit_eV_per_atom": -0.004, "band_gap_with_spin_orbit_eV": 0.0, "states_at_fermi_level_with_spin_orbit_per_eV_per_atom": 0.43, "dimensions_of_bonding": 3, "is_polar": true, "nearest_neighbours_Å": {"Mg–Mg": 3.08, "Zr–Bi": 3.14}, "neighbours": {"Mg1, Mg2 and Mg5": "12 Mg at 3.14 to 3.20 Å [anticuboctahedron]", "Mg3": "11 Mg at 3.14 to 3.25 Å and 1 Bi at 3.24 Å [anticuboctahedron]", "Mg4": "11 Mg at 3.14 to 3.23 Å and 1 Zr at 3.19 Å [anticuboctahedron]", "Mg6": "8 Mg at 3.10 to 3.23 Å, 2 Zr at 3.19 and 3.20 Å and 2 Bi at 3.20 Å [anticuboctahedron]", "Mg7": "10 Mg at 3.08 to 3.25 Å, 1 Zr at 3.21 Å and 1 Bi at 3.24 Å [anticuboctahedron]", "Zr": "2 Bi at 3.14 Å and 10 Mg (4 at 3.19, 2 at 3.20 and 4 at 3.21 Å)", "Bi": "2 Zr at 3.14 Å and 10 Mg (4 at 3.20 and 6 at 3.24 Å) [anticuboctahedron]"}, "lowest_mixture_of_other_formulas": [{"formula": "Mg", "share_of_atoms": 0.812}, {"formula": "MgZrBi", "space_group": "P4/nmm", "share_of_atoms": 0.188, "formation_energy_eV_per_atom": -0.441, "structure_is_from": "Alexandria"}], "energy_above_that_mixture_meV_per_atom": 73}, "structure": {"cell": {"a": 10.421, "b": 6.285, "c": 11.135}, "sites": [["Mg", "2a", 0, 0, 0.0003], ["Mg", "2a", 0, 0, 0.5], ["Mg", "4c", 0.2466, 0, 0.1669], ["Mg", "4c", 0.2491, 0, 0.6615], ["Mg", "4d", 0, 0.2496, 0.7496], ["Mg", "4e", 0.5, 0.2467, 0.7479], ["Mg", "8f", 0.2454, 0.2448, 0.4134], ["Zr", "2b", 0.5, 0, 0.4972], ["Bi", "2b", 0.5, 0, -0.001]], "relaxed_in": "r²SCAN", "before_relaxation": {"source": "a calculated one from the Materials Project", "space_group": "Amm2", "cell": {"a": 10.409, "b": 6.354, "c": 11.215}, "sites": [["Mg", "2a", 0, 0, 0], ["Mg", "2a", 0, 0, 0.5003], ["Mg", "4c", 0.2464, 0, 0.1687], ["Mg", "4c", 0.2504, 0, 0.665], ["Mg", "4d", 0, 0.2498, 0.75], ["Mg", "4e", 0.5, 0.2477, 0.7496], ["Mg", "8f", 0.2463, 0.2452, 0.4158], ["Zr", "2b", 0.5, 0, 0.4995], ["Bi", "2b", 0.5, 0, 0.001]]}}, "notes_on_the_results": {"notes": ["Learned potentials relaxed some other structures of this formula and put them higher, and DFT didn't calculate them, so one may still be lower. The nearest is in space group P-6m2, and is estimated to lie about 5 meV per atom higher.", "Only some starts reach its moments, and DFT often gives such a metal moments that the real one lacks, so this one's may not be real."]}, "run_times": {"relaxation_and_ground_state": ["The learned potential PET-MAD, first guess at the structure, which DFT may not use (16 atoms): 14 s on 4 vCPUs (AMD EPYC).", "r²SCAN single point, 5 runs (16 atoms): from 28 s (108 k-points, light settings) to 61 s (32 k-points, spin-polarised) on 4 vCPUs (Intel Xeon), summing to 3.6 min.", "r²SCAN single point, 10 runs: from 13 s (16 atoms, 108 k-points, spin-polarised, light settings) to 6.6 min (32 atoms, 384 k-points, spin-polarised) on 16 vCPUs, summing to 10 min.", "r²SCAN relaxation, 3 runs: from 11 s (16 atoms, 108 k-points, 4 steps) to 8.0 min (32 atoms, 384 k-points, spin-polarised, 4 steps) on 16 vCPUs, summing to 8.4 min.", "r²SCAN single point with band energies (32 atoms, 384 k-points, bands at 112 k-points, spin-polarised): 8.5 min on 16 vCPUs (Intel Xeon).", "r²SCAN single point with density of states (32 atoms, 36 k-points, 288-point k-mesh for the density of states, spin-polarised): 3.0 min on 16 vCPUs (Intel Xeon).", "r²SCAN+SOC single point with density of states (32 atoms, 36 k-points, 288-point k-mesh for the density of states): 5.4 min on 16 vCPUs (Intel Xeon).", "Together these used 9.7 vCPU-hours."]}}